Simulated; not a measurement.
{"formula": "Ag7PS6", "space_group": "P2_13", "property": "point defect", "of": {"defect": "Cd on Ag's site", "site": ["Ag", "12b", 0.016, 0.3499, 0.3226]}, "method": {"name": "HSE06 supercell at one k-point, with the atoms held where r²SCAN left them after a search in PBEsol, and corrected for its size", "program": "VASP 6.6.1, with our DFT code for the band gap and the permittivities, and pydefect 0.10.1 for the correction"}, "notes": ["Charges from +1 to −1 were calculated, in a supercell of 56 atoms whose images lie 10.4 Å apart. There, at one mean-value k-point, away from Γ, VASP relaxed 14 defect structures with PBEsol, and then, with r²SCAN, the best at each charge that the defect held. A relaxation stops, often at its first step in the second functional, once it is predicted to gain under 4 meV more in the first or 8 meV in the second, and that gain is counted. One that runs out of steps may have up to 50 meV left. The size correction (after Kumagai and Oba) uses a static permittivity of 15.8. Of three sites it is on the one that is lowest at a charge of +1, by 0.12 and 0.19 eV in PBEsol. Its other charges were started only there, and on another site its levels may differ.", "Only the nearest neighbours are listed, so longer bonds may be left out.", "The remaining notes are on the crystal's structure and ground state.", "r²SCAN puts Cu's and Ag's filled d levels too high, so such a compound's gap is typically 0.6 to 1.1 eV too narrow, and can close."], "caution": "Some of these results are doubtful; see the notes after them.", "structure": {"cell": {"a": 10.433}, "sites": [["Ag", "4a", 0.0983, 0.0983, 0.0983], ["Ag", "12b", 0.016, 0.3499, 0.3226], ["Ag", "12b", 0.0265, 0.762, 0.7608], ["P", "4a", 0.4982, 0.4982, 0.4982], ["S", "4a", 0.2317, 0.2317, 0.2317], ["S", "4a", 0.6132, 0.6132, 0.6132], ["S", "4a", 0.9655, 0.9655, 0.9655], ["S", "12b", 0.1065, 0.6219, 0.1153]], "relaxed_in": "r²SCAN", "starting_structure": "a calculated one from the Materials Project"}, "values": {"host_band_gap_eV": 1.97, "stable_charges": [1, -1], "further_charges_may_be_stable": true, "transition_levels": [{"charges": "+1/-1", "above_valence_band_eV": 1.95, "below_conduction_band_eV": 0.01}]}, "ground_state": {"method": "r²SCAN", "program": "our DFT code", "energy_above_hull_meV_per_atom": 0, "magnetic_order": "none"}, "notes_on_the_results": {"notes": ["VASP then ran HSE06 on three of the defect's structures and on the perfect cell, with the atoms held. Those are the states that were stable in r²SCAN or might become so, and the hybrid hasn't tested any other charge. The valence-band top is the perfect cell's highest level, moved by r²SCAN's step from its k-point to the true top, and the gap of 2.0 eV is HSE06's by our DFT code.", "As the Fermi level rises through the gap, the defect's charge goes from +1 to −1. (+1/−1) lies 1.95 eV above the valence-band top and 0.01 eV below the conduction-band bottom. It takes more than one electron at once, but there the charge 0 lies 0.00 eV higher by a hydrogen-like estimate, so near that a negative U isn't shown.", "Counting from the valence-band top, the study from r²SCAN's energies, in the same gap, has (+1/−1) at 1.87 eV.", "At a charge of +1, it has 4 S at 2.48 to 2.72 Å, where Ag had 4 S at 2.53 to 2.78 Å and 3 Ag at 2.95 to 2.99 Å (of which 3 Ag are now 3.22 to 3.26 Å away). At a charge of −1, it has 4 S at 2.46 to 2.82 Å and 1 Ag at 3.13 Å, where Ag had 4 S at 2.53 to 2.78 Å and 3 Ag at 2.95 to 2.99 Å (of which 2 Ag are now 3.25 to 3.48 Å away), and one S atom has moved 1.2 Å off its site.", "The level (+1/−1) lies so near the conduction-band bottom that the charge −1 may not be stable."], "on_the_method": {"known_error": "Twenty donors' levels were 0.13 eV from measured ones on average, but the eight deeper than 0.1 eV were 0.3 off and the worst 1.2."}}, "run_times": {"this_property": ["Our DFT code, r²SCAN single point (56 atoms, 3×3×3 k-mesh): 22 s on 16 vCPUs (AMD EPYC).", "Our DFT code, HSE06 single point with band energies (56 atoms, 4 k-points, bands at 2 k-points): 5.5 min on 32 vCPUs (AMD EPYC).", "Our DFT code, r²SCAN single point with band energies (56 atoms, 3×3×3 k-mesh, bands at 4 k-points): 27 s on 16 vCPUs (AMD EPYC).", "Our DFT code, r²SCAN DFPT Γ-point phonons, permittivity and Born charges with their ground state (56 atoms, 3×3×3 k-mesh, further k-points of its own for the field's response): 13 min on 16 vCPUs (AMD EPYC).", "Our DFT code, r²SCAN DFPT Γ-point phonons with their ground state (56 atoms, 5×5×5 k-mesh): 32 min on 16 vCPUs (AMD EPYC).", "pydefect, finite-size charge corrections, 15 runs: 2 to 3 s each on 4 vCPUs, summing to 33 s.", "Its runs, timed or not, include those on the perfect crystal, and the semilocal search for the defect's structures."]}}